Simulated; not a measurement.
{"formula": "Cs8Ta6O19", "space_group": "I4/m", "property": "lattice thermal conductivity", "of": {"temperature_K": 300}, "method": {"name": "the phonons' Boltzmann equation with three-phonon, four-phonon and isotope scattering, and wave-like tunnelling between branches, on forces from r²SCAN", "program": "The DFT code, phono3py 4.13 and FourPhonon 1.3, with our own scripts for the force constants", "known_error": "In our test of r²SCAN near 300 K on 44 crystals that are bonded in three dimensions, it lay typically 13% above single crystals' measured values and 50% above polycrystals', and one in ten was off by a factor of 2."}, "notes": ["The conductivity is a mean over directions, for the perfect lattice as it is at 0 K, whether or not that survives to this temperature.", "The force constants were fitted to the forces in 44 randomly displaced supercells, with Born charges found by perturbation theory with r²SCAN.", "The strongest bonds set the cubic forces' share, which says little of a loosely held atom.", "The carriers' medians are weighted by the heat that each mode carries, and that of the free path needn't be the product of the other two. These medians follow whichever modes still carry the heat, so more scattering can raise them.", "Branches are counted from the lowest at each wavevector.", "The phonons' mesh has 150 wavevectors, and a listed mode's share of the heat is that of all its equivalent wavevectors together. The modes nearest Γ also stand for the longer waves that the mesh misses, so their shares, and those of the lowest frequencies, depend on the mesh.", "Tunnelling between branches is in the conductivity, and is left out of the shares of the heat and of the medians.", "An element's sites are numbered in the order in which the structure lists them.", "Wavevectors q are in the reciprocal axes of the conventional cell.", "The values leave out spin–orbit coupling.", "The remaining notes are on the crystal's structure and ground state.", "In a wide-gap oxide of Ti, V, Nb, Ta, Mo or W, the gap in r²SCAN is typically 0 to 15% below the measured edge of absorption, by our tests."], "caution": "Some of these results are doubtful; see the notes after them.", "structure": {"cell": {"a": 9.955, "c": 14.011}, "sites": [["Cs", "16i", 0.0819, 0.2842, 0.3511], ["Ta", "4e", 0, 0, 0.167], ["Ta", "8h", 0.108, 0.2125, 0], ["O", "2a", 0, 0, 0], ["O", "4e", 0, 0, 0.2966], ["O", "8h", 0.0826, 0.7377, 0], ["O", "8h", 0.2039, 0.3671, 0], ["O", "16i", 0.0913, 0.1745, 0.1395]], "relaxed_in": "r²SCAN", "starting_structure": "a measured one from the Crystallography Open Database"}, "values": {"conductivity_W_per_m_K": 0.5, "conductivity_by_axis_W_per_m_K": {"a": 0.51, "b": 0.51, "c": 0.5}, "isotopically_pure_conductivity_W_per_m_K": 0.51, "conductivity_in_100_nm_grains_W_per_m_K": 0.46, "conductivity_by_axis_within_one_100_nm_grain_W_per_m_K": {"a": 0.45, "b": 0.45, "c": 0.46}, "frequency_below_which_heat_is_carried_in_100_nm_grains_cm-1": {"50%": 23, "90%": 107}, "percent_of_heat_by_the_lowest_three_branches_in_100_nm_grains": 58, "lattice_thermal_diffusivity_mm2_per_s": 0.32, "isochoric_heat_capacity_MJ_per_m3_K": 1.59, "heat_carriers": {"median_free_path_nm": 7.5, "median_speed_km_per_s": 1.3, "median_lifetime_ps": 6.4, "percent_of_heat_capacity_that_carries_half_the_heat": 1.0}, "frequency_below_which_heat_is_carried_cm-1": {"50%": 23, "90%": 95}, "percent_of_heat_by_frequency_cm-1": {"0 to 50": 80, "50 to 100": 11, "100 to 150": 1, "150 to 200": 0, "200 to 250": 0, "250 to 300": 0, "300 to 350": 0, "350 to 400": 0, "400 to 450": 4, "over 450": 4}, "percent_of_heat_by_branch": {"1": 18, "2": 29, "3": 14, "4": 7, "5": 6, "6": 1, "7 to 99": 24}, "modes_that_carry_the_most_heat": [{"branch": 2, "at": "q = (1/5, 0, 0)", "equivalent_wavevectors": 4, "frequency_cm-1": 8, "speed_km_per_s": 1.5, "lifetime_ps": 44, "percent_of_heat": 7.6}, {"branch": 3, "at": "q = (1/5, 0, 0)", "equivalent_wavevectors": 4, "frequency_cm-1": 17, "speed_km_per_s": 2.4, "lifetime_ps": 13, "percent_of_heat": 5.9}, {"branch": 1, "at": "q = (1/5, 0, 1/3)", "equivalent_wavevectors": 8, "frequency_cm-1": 13, "speed_km_per_s": 1.4, "lifetime_ps": 18, "percent_of_heat": 5.1}, {"branch": 4, "at": "q = (1/5, 1/5, 0)", "equivalent_wavevectors": 4, "frequency_cm-1": 23, "speed_km_per_s": 2.1, "lifetime_ps": 15, "percent_of_heat": 4.5}, {"branch": 2, "at": "q = (1/5, 1/5, 0)", "equivalent_wavevectors": 4, "frequency_cm-1": 13, "speed_km_per_s": 1.6, "lifetime_ps": 18, "percent_of_heat": 3.2}, {"branch": 2, "at": "q = (1/5, 0, 1/3)", "equivalent_wavevectors": 8, "frequency_cm-1": 13, "speed_km_per_s": 1.3, "lifetime_ps": 11, "percent_of_heat": 2.5}, {"branch": 3, "at": "q = (0, 0, 1/3)", "equivalent_wavevectors": 2, "frequency_cm-1": 22, "speed_km_per_s": 2.2, "lifetime_ps": 8.4, "percent_of_heat": 2.0}, {"branch": 1, "at": "q = (1/5, 1/5, 1/3)", "equivalent_wavevectors": 8, "frequency_cm-1": 13, "speed_km_per_s": 1.0, "lifetime_ps": 14, "percent_of_heat": 1.9}], "heat_capacity_weighted_anharmonic_linewidth_percent_of_frequency": 2.9, "cubic_forces_at_classical_thermal_displacements_percent_of_harmonic": 16, "four_phonon_percent_of_heat_carrying_phonons_scattering": 15, "tunnelling_percent_of_conductivity": 30}, "ground_state": {"method": "r²SCAN", "program": "dft", "energy_above_hull_meV_per_atom": 0, "magnetic_order": "none"}, "notes_on_the_results": {"notes": ["The conductivity would be 15% higher without four-phonon scattering, and unchanged in the relaxation-time approximation.", "Our own correction for the longest sound waves, which phono3py's mesh samples poorly, gives 11% of the conductivity.", "The grains' walls are taken to scatter every phonon. The conductivity in grains includes 0.15 W/(m K) of tunnelling, which was calculated again with the walls' scattering added to the modes' widths. The values by axis within one grain include tunnelling.", "Tunnelling isn't calculated again for the mean values without four-phonon scattering and with one isotope of each element, but is held at 0.15 W/(m K).", "By the fitted force constants, the lowest optical mode at Γ is 20 cm⁻¹, with 62% of its kinetic energy on Cs, 26% on Ta (13% on Ta1 and 12% on Ta2) and 12% on O; and the lowest mode of the waves that double the cell, at q = (1/2, 1/2, 0), is 9 cm⁻¹, with 61% of its kinetic energy on Cs, 26% on Ta (13% on Ta1 and 13% on Ta2) and 13% on O. Under 40 cm⁻¹ the fit can be off by tens of cm⁻¹, and can hide a weak instability. A mode can be low because its atoms are heavy, so these shares needn't show which atom is held most loosely.", "In its harmonic spectrum, by frozen waves, a mode at Γ or on the zone's boundary is too soft, beside the calculation's noise, to be sure of its frequency or that it's real."]}, "run_times": {"this_property": ["Drawing of randomly displaced supercells: 4 s on 4 vCPUs (Intel Xeon).", "r²SCAN single point, 48 runs: from 6 s (99 atoms, 2 k-points) to 40 s (165 atoms, 2 k-points) on 16 vCPUs, summing to 17 min.", "r²SCAN DFPT permittivity and Born charges with their ground state (33 atoms, 16 k-points, further k-points of its own for the field's response): 14 s on 16 vCPUs (AMD EPYC).", "phono3py and FourPhonon, phonon Boltzmann transport with three-phonon scattering and randomly sampled four-phonon processes, after a fit of force constants to given forces (33 atoms, 150 three-phonon q-points): 4.2 min on 16 vCPUs (AMD EPYC).", "Together these used 5.7 vCPU-hours."]}}